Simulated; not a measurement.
{"formula": "Ca", "space_group": "Fm-3m", "property": "relaxed structure and ground state", "method": {"name": "MS2", "program": "VASP 6.6.1", "in_general": "The crystal is relaxed with density functional theory in VASP, a plane-wave PAW code, using MS2, a meta-GGA functional, with spin. DFT starts from a learned potential's guess (PET-MAD or PET-OMat) where that lies near the starting structure, and from the starting structure too where the guess goes far. A few collinear magnetic orders are tried wherever a moment survives, and the relaxation keeps the starting symmetry unless such an order lowers it. All this is at 0 K, for perfectly ordered crystals, without zero-point energy, spin–orbit coupling, a Hubbard U or long-range dispersion forces. VASP gives the energies, forces and stresses, and our own optimiser moves the atoms and the cell, with the stress corrected for the finite cutoff. In our tests, runs on one structure settled in states up to 0.17 eV per atom apart, and volumes were up to 8% too small.", "caveats": ["In our tests on magnetic metals, MS2's runs in VASP on one structure settled in states up to 0.17 eV per atom apart."]}, "caution": "Some of these results are doubtful; see the notes after them.", "values": {"volume_Å3_per_atom": 42.26, "density_g_per_cm3": 1.57, "formation_energy_eV_per_atom": 0.0, "band_gap_eV": 0.0, "magnetic_order": "ferromagnetic", "net_spin_moment_μB_per_formula_unit": 0.13, "largest_atomic_spin_moment_μB": 0.05}, "structure": {"cell": {"a": 5.529}, "sites": [["Ca", "4a", 0, 0, 0]], "relaxed_in": "MS2", "starting_structure": "a measured one from the Crystallography Open Database", "before_relaxation": {"space_group": "Fm-3m", "cell": {"a": 5.588}, "sites": [["Ca", "4a", 0, 0, 0]]}}, "measured": ["Measured at 299 K: a = 5.588 Å (Bernstein and Smith, Acta Crystallographica, 1959; COD 9011033). The relaxed volume is 3.1% smaller."], "notes_on_the_results": {"notes": ["Relaxed Ca: space group Fm-3m, 1 atom in the primitive cell, 42.26 Å³ per atom, 1.57 g/cm³", "Neighbours: Ca has 12 Ca at 3.91 Å [cuboctahedron].", "Formation energy: 0.000 eV per atom, from fcc Ca (space group Fm-3m).", "Magnetism: undecided, since the lowest states are too close to rank with confidence. The results here are for one of them, which is ferromagnetic, with a net moment of 0.13 μB per formula unit (μ₀M = 0.036 T). The moments within atomic spheres, whose radii are about 0.4 of each atom's shortest bond and so grow with it, are Ca 0.05 μB. DFT often gives a metal weak moments that the real one lacks, so these may not be real.", "This is the lowest state found from two collinear starts. On the structure relaxed from parallel spins, rougher runs with fewer k-points give the states these energies in meV per Ca: parallel, 0; no moments, +3.4. With each relaxed and with the full k-points, the best other state lies 2.9 meV per Ca higher.", "Band gap (MS2): none, so it is a metal. The density of states at the Fermi level, averaged over about 0.1 eV, is 0.88 per eV per atom. Its spin polarisation is 47%, in favour of the minority spin."]}, "run_times": {"this_calculation": ["VASP, MS2 single point, 3 runs (1 atom, light settings): from 15 s (5×5×5 k-mesh, spin-polarised) to 32 s (1,024 k-points, spin-polarised) on 4 vCPUs (AMD EPYC), summing to 64 s.", "The learned potential PET-OMat, finite-difference Hessian to precondition DFT's relaxation, 3 runs (1 atom): 8 to 10 s each on 4 vCPUs (AMD EPYC), summing to 27 s.", "VASP, MS2 relaxation, 3 runs (1 atom): from 62 s (14×14×14 k-mesh, 3 steps) to 3.2 min (14×14×14 k-mesh, spin-polarised, 3 steps) on 4 vCPUs (AMD EPYC), summing to 5.6 min.", "VASP, MS2 single point with band energies (1 atom, 14×14×14 k-mesh, bands at 108 k-points, spin-polarised): 94 s on 4 vCPUs (AMD EPYC).", "Together these used 35 vCPU-minutes."]}}